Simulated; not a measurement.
{"formula": "La6Ni3Sn14", "space_group": "Pmm2", "property": "electric field gradients and quadrupole couplings", "method": {"name": "r²SCAN", "program": "our DFT code", "known_error": "In our tests on 74 crystals, 83 quadrupole couplings of various elements lay typically 10% from the measured ones, and within 25% four times in five, though small ones can be far off."}, "notes": ["The gradients are for atoms at rest. Vzz is the tensor's principal value of largest size. A coupling is the size of eQVzz/h, for the isotope's tabulated quadrupole moment Q (Stone, IAEA, INDC(NDS)-0833, 2021). A site's number counts its element's sites in the structure's order.", "Spin–orbit coupling is left out, which can move the gradients at and beside Sn. In our tests it moved some heavy elements' by next to nothing, and Bi's in Bi₂Se₃ by over half."], "caution": "Some of these results are doubtful; see the notes after them.", "values": {"sites": {"La1": {"Vzz_1e21_V_per_m2": -1.55, "asymmetry": 0.87, "Vzz_axis": "along a", "isotope": "139La", "quadrupole_coupling_size_MHz": 7.74, "highest_NQR_line_MHz": 1.53}, "La2": {"Vzz_1e21_V_per_m2": 1.68, "asymmetry": 0.91, "Vzz_axis": "along b", "isotope": "139La", "quadrupole_coupling_size_MHz": 8.37, "highest_NQR_line_MHz": 1.63}, "La3": {"Vzz_1e21_V_per_m2": -0.69, "asymmetry": 0.53, "Vzz_axis": "along a", "isotope": "139La", "quadrupole_coupling_size_MHz": 3.45, "highest_NQR_line_MHz": 0.718}, "La4": {"Vzz_1e21_V_per_m2": -1.86, "asymmetry": 0.07, "Vzz_axis": "along a", "isotope": "139La", "quadrupole_coupling_size_MHz": 9.25, "highest_NQR_line_MHz": 1.98}, "La5": {"Vzz_1e21_V_per_m2": 1.49, "asymmetry": 0.93, "Vzz_axis": "along b", "isotope": "139La", "quadrupole_coupling_size_MHz": 7.44, "highest_NQR_line_MHz": 1.45}, "La6": {"Vzz_1e21_V_per_m2": -1.18, "asymmetry": 0.82, "Vzz_axis": "along c (towards a neighbouring Ni)", "isotope": "139La", "quadrupole_coupling_size_MHz": 5.89, "highest_NQR_line_MHz": 1.17}, "Ni1": {"Vzz_1e21_V_per_m2": -1.19, "asymmetry": 0.45, "isotope": "61Ni", "quadrupole_coupling_size_MHz": 4.68, "highest_NQR_line_MHz": 2.42}, "Ni2": {"Vzz_1e21_V_per_m2": -1.02, "asymmetry": 0.23, "isotope": "61Ni", "quadrupole_coupling_size_MHz": 3.98, "highest_NQR_line_MHz": 2.01}, "Ni3": {"Vzz_1e21_V_per_m2": -0.76, "asymmetry": 0.31, "isotope": "61Ni", "quadrupole_coupling_size_MHz": 2.97, "highest_NQR_line_MHz": 1.51}, "Sn1": {"Vzz_1e21_V_per_m2": 21.9, "asymmetry": 0.07}, "Sn2": {"Vzz_1e21_V_per_m2": 18.0, "asymmetry": 0.06}, "Sn3": {"Vzz_1e21_V_per_m2": 18.1, "asymmetry": 0.13}, "Sn4": {"Vzz_1e21_V_per_m2": 21.8, "asymmetry": 0.03}, "Sn5": {"Vzz_1e21_V_per_m2": -12.4, "asymmetry": 0.18}, "Sn6": {"Vzz_1e21_V_per_m2": -9.32, "asymmetry": 0.95}, "Sn7": {"Vzz_1e21_V_per_m2": 11.8, "asymmetry": 0.74}, "Sn8": {"Vzz_1e21_V_per_m2": 18.8, "asymmetry": 0.19}, "Sn9": {"Vzz_1e21_V_per_m2": -11.7, "asymmetry": 0.04}, "Sn10": {"Vzz_1e21_V_per_m2": 20.3, "asymmetry": 0.06}, "Sn11": {"Vzz_1e21_V_per_m2": -17.8, "asymmetry": 0.15}, "Sn12": {"Vzz_1e21_V_per_m2": 21.1, "asymmetry": 0.04}, "Sn13": {"Vzz_1e21_V_per_m2": 21.2, "asymmetry": 0.0}, "Sn14": {"Vzz_1e21_V_per_m2": 11.7, "asymmetry": 0.8}}}, "structure": {"cell": {"a": 4.592, "b": 4.64, "c": 27.792}, "sites": [["La", "1a", 0, 0, 0], ["La", "1a", 0, 0, 0.3689], ["La", "1b", 0, 0.5, 0.6843], ["La", "1c", 0.5, 0, 0.4998], ["La", "1c", 0.5, 0, 0.8689], ["La", "1d", 0.5, 0.5, 0.1826], ["Ni", "1b", 0, 0.5, 0.5563], ["Ni", "1b", 0, 0.5, 0.8126], ["Ni", "1d", 0.5, 0.5, 0.0564], ["Sn", "1a", 0, 0, 0.1895], ["Sn", "1a", 0, 0, 0.5944], ["Sn", "1a", 0, 0, 0.7743], ["Sn", "1b", 0, 0.5, 0.0946], ["Sn", "1b", 0, 0.5, 0.2777], ["Sn", "1b", 0, 0.5, 0.4656], ["Sn", "1b", 0, 0.5, 0.9029], ["Sn", "1c", 0.5, 0, 0.0945], ["Sn", "1c", 0.5, 0, 0.2769], ["Sn", "1c", 0.5, 0, 0.6841], ["Sn", "1d", 0.5, 0.5, 0.3994], ["Sn", "1d", 0.5, 0.5, 0.5945], ["Sn", "1d", 0.5, 0.5, 0.7741], ["Sn", "1d", 0.5, 0.5, 0.9662]], "relaxed_in": "r²SCAN", "starting_structure": "a guess, made by putting other elements into another crystal's structure, and relaxing or resizing it with learned potentials"}, "ground_state": {"method": "r²SCAN", "program": "our DFT code", "energy_above_hull_meV_per_atom": 6, "magnetic_order": "none"}, "notes_on_the_results": {"notes": ["At La3, a coarser mesh of k-points changes the gradient by 15%.", "At La6, a coarser mesh of k-points changes the gradient by 7%.", "The gradient at Ni1, Ni2 and Ni3 is less sure than the known error says. In our repeats of gradients over 0.3 × 10²¹ V/m² that passed our other checks, our DFT code's and VASP's sizes differed by over a quarter at 17 of 48 sites of Ni and 12 of 44 of Ir, against 4% of all others.", "At Ni1, Ni2, Ni3, Sn1, Sn2, Sn3, Sn4, Sn5, Sn6, Sn7, Sn8, Sn9, Sn10, Sn11, Sn12, Sn13 and Sn14, a coarser mesh of k-points may change the gradient by up to a quarter, or by 0.04 × 10²¹ V/m² where it is small.", "Where the asymmetry is near 1, Vzz's sign and axis say little."]}, "run_times": {"this_property": ["Our DFT code, r²SCAN single point with electric field gradients, 2 runs (23 atoms): 2.0 min (144 k-points) and 2.1 min (336 k-points) on 16 vCPUs (Intel Xeon)."]}}